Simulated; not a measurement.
{"formula": "La3Pd2Sn7", "space_group": "Cmmm", "property": "plasma frequency and Fermi velocity", "method": {"name": "r²SCAN", "program": "The DFT code and BoltzTraP2 26.3.1", "known_error": "In our tests on 28 metals, its plasma frequencies missed the measured ones by 13% in the median and were mostly too high, most of all in the magnets Fe and FeSn, at 1.7 and 2.6 times the measured."}, "notes": ["BoltzTraP2 interpolated the bands from 2128 irreducible k-points. The sums over the Fermi surface are at 300 K, without spin–orbit coupling. The plasma frequency is Drude's, unscreened. All electrons are taken to have one mean free path λ, which isn't calculated. Correlations that make electrons heavier are left out."], "values": {"plasma_frequency_eV": 3.27, "rms_fermi_velocity_1e5_m_per_s": 5.69, "resistivity_times_mean_free_path_1e-16_ohm_m2": 28.8, "lowest_plasma_frequency_eV": 2.29, "highest_plasma_frequency_eV": 4.0, "resistivity_times_mean_free_path_along_best_axis_1e-16_ohm_m2": 19.7, "resistivity_times_mean_free_path_along_worst_axis_1e-16_ohm_m2": 53.5}, "structure": {"cell": {"a": 4.698, "b": 28.42, "c": 4.694}, "sites": [["La", "2a", 0, 0, 0], ["La", "4j", 0, 0.3171, 0.5], ["Pd", "4i", 0, 0.1298, 0], ["Sn", "2c", 0.5, 0, 0.5], ["Sn", "4i", 0, 0.2214, 0], ["Sn", "4i", 0, 0.4136, 0], ["Sn", "4j", 0, 0.086, 0.5]], "relaxed_in": "r²SCAN", "starting_structure": "a calculated one from the Alexandria database"}, "ground_state": {"method": "r²SCAN", "program": "dft", "energy_above_hull_meV_per_atom": 10, "magnetic_order": "none"}, "notes_on_the_results": {"notes": ["The plasma frequency is 4.00 eV along a, 3.30 along c and 2.29 along b, with a root mean square of 3.27. On their own k-mesh, these sums have 0.33 states per eV and atom at the Fermi level.", "The resistivity times λ is 19.7 × 10⁻¹⁶ Ω m² along a, 28.9 along c and 53.5 along b, with a harmonic mean of 28.8."]}, "run_times": {"this_property": ["r²SCAN single point with band energies, 10 runs (12 atoms, 144 k-points): from 13 s (bands at 60 k-points) to 66 s (bands at 1,064 k-points) on 16 vCPUs (AMD EPYC), summing to 6.4 min.", "BoltzTraP2, band interpolation and Boltzmann transport, 5 runs (12 atoms, 7 bands): from 3 s (60 irreducible k-points) to 34 s (2,128 irreducible k-points) on 4 vCPUs (AMD EPYC), summing to 55 s.", "Together these used 1.8 vCPU-hours."]}}